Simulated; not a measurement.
{"formula": "Ti3RhIr2", "space_group": "P4/mmm", "property": "Mössbauer parameters", "of": {"nucleus": "193Ir"}, "method": {"name": "r²SCAN", "program": "dft", "known_error": "These runs use's own PAW data, which differ from the ground state's."}, "notes": ["Spin–orbit coupling is left out, which can move the gradients at and beside Ir. In our tests it moved some heavy elements' by next to nothing, and Bi's in Bi₂Se₃ by over half."], "values": {"sites": {"Ir": {"isomer_shift_mm_per_s": 1.35, "quadrupole_splitting_mm_per_s": 0.61, "Vzz_1e21_V_per_m2": 3.98, "asymmetry": 0, "Vzz_axis": "along c"}}}, "structure": {"cell": {"a": 2.931, "c": 10.341}, "sites": [["Ti", "1a", 0, 0, 0], ["Ti", "2g", 0, 0, 0.3342], ["Rh", "1d", 0.5, 0.5, 0.5], ["Ir", "2h", 0.5, 0.5, 0.1669]], "relaxed_in": "r²SCAN", "starting_structure": "a calculated one from the Alexandria database"}, "ground_state": {"method": "r²SCAN", "program": "dft", "energy_above_hull_meV_per_atom": 26, "magnetic_order": "none"}, "notes_on_the_results": {"notes": ["The parameters are for atoms at rest. Velocities are for the γ ray of 73 keV. The splitting has the sign of eQVzz, for the ground level's tabulated quadrupole moment Q of +751 mb (Stone, IAEA, INDC(NDS)-0833, 2021).", "By Löwdin's projections in the DFT code, Ir's d orbitals hold 7.99 electrons, and dxy + dx²−y² − (dxz + dyz)/2 − dz² is −0.08, with z along the axis of Vzz. These counts move charge from anions to cations, so they compare only between sites with like neighbours, and to about 0.03 electron. A positive imbalance makes Vzz more positive, but uneven p orbitals, which aren't counted, often outweigh it.", "The isomer shift is against Ir metal, from the density at the nucleus by a straight line that is fitted to the measured shifts of 7 sites. So few sites make the known error itself unsure, and five of them are complex ions, which we calculated in salts of our own choice."]}, "run_times": {"this_property": ["r²SCAN single point with electric field gradients (6 atoms, 4,410 k-points): 27 s on 4 vCPUs (Intel Xeon).", "r²SCAN single point with electric field gradients on a coarser k-mesh as a check (6 atoms, 2,048 k-points): 19 s on 4 vCPUs (Intel Xeon).", "r²SCAN single point (6 atoms, 972 k-points): 29 s on 4 vCPUs (Intel Xeon).", "Together these used 5.0 vCPU-minutes."]}}